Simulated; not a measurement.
{"material": "Fm-3m Pt(110) on P6₃/mcm Hf₅Ge₃(10-10)", "family": "joints between two conductors", "design": {"substrate": "Hf5Ge3", "film": "Pt", "fit": 1}, "method": "One abrupt interface between two stoichiometric slabs in vacuum, at 0 K, with the film strained to the substrate. Indices are on the axes of each space group's standard setting. Each crystal was relaxed beforehand in r²SCAN+rVV10 in VASP. The learned potential PET-MAD ranked its faces and endings, and with D3 chose the arrangement, and but for magnetic metals and some other magnets set the film's thinning and inner displacements and each slab's far face, which DFT holds as they are. r²SCAN+rVV10 in our DFT code (PAW, 480 eV, dipole correction) relaxed up to 6 Å on each side of the interface, and the same atoms of each slab alone, for up to three pairs of endings. The values are those of the pair with the highest work of separation less the cost of its two cuts, which is the potential's less what the bare slabs gain in DFT.", "check_against_measurements": {"summary": "The works were compared with published values for 30 pairs. The 6 pairs of solid elements, whose values rest on estimated surface energies, were 0.27 J/m² off (root mean square), but the 24 of a metal on a carbide, nitride or boride, mostly measured as liquid drops and then raised by 28% (the median by which the solid metals' calculated surface energies exceed their liquids' measured surface tensions), were 1.3 J/m² too high on average, and their differences hardly beat predicting none (1.15 against 1.26 J/m²). The work functions of 41 faces, nearly all of elements, were 0.31 eV off, and 0.11 eV too low on average. Works between other compounds, and the distance, are unchecked. About a fifth of the library was added after this comparison: most of its magnets, ordered alloys and semimetals, every crystal of over 24 atoms, and those with Pr, Nd or a noble gas.", "properties": {"work of separation": {"bar": "missed, with an error in a change of 1.18 J/m², against a bar of 0.45 and 1.44 for predicting no change", "least_change_taken_as_resolved": "1.45 J/m²"}, "contact potential": {"bar": "missed, with an error in a change of 0.41 eV, against a bar of 0.30 and 0.82 for predicting no change", "least_change_taken_as_resolved": "0.45 eV"}}}, "warnings": ["Nothing tests how far the two crystals would react in time, or whether this interface could be grown. Other faces, endings or oxygen contents can give very different values."], "substrate": {"formula": "Hf5Ge3", "space_group": "P6_3/mcm", "lattice_lengths_A": [7.929, 7.929, 5.502], "face": "(10-10)", "cells_in_the_ending": 1, "outer_planes_before_relaxing": "Hf₂, Hf₂ at 0.6 Å, Ge₂ at 0.9 Å, Ge₂ at 2.5 Å", "on_the_relaxed_bare_face": "each element's outermost atom lies at a depth of 0.0 Å for Hf and 0.3 Å for Ge", "bare_work_function_eV": 3.75}, "film": {"formula": "Pt", "space_group": "Fm-3m", "lattice_lengths_A": [3.935, 3.935, 3.935], "face": "(110)", "cells_in_the_ending": 1, "outer_planes_before_relaxing": "Pt, Pt at 1.4 Å, Pt at 2.8 Å", "note": "The lattice lengths are the unstrained crystal's, and the bare levels the strained film's.", "bare_work_function_eV": 5.44}, "fit": "4 cells of Pt(110) on 1 of Hf₅Ge₃(10-10), with [1-10] along [0001], in 43.6 Å² and 68 atoms; the film is strained by +0.7% and −1.1% in the plane and +0.5% along its normal", "values": {"work_of_separation_J_per_m2": 5.81, "shortest_distance_across_A": 2.46, "contact_potential_eV": 1.69}, "standard_errors": {"work_of_separation_J_per_m2": 0.05, "contact_potential_eV": 0.02}, "definitions": {"work_of_separation_J_per_m2": "The energy to part the interface into two relaxed slabs, with the film still strained.", "shortest_distance_across_A": "The shortest distance between an atom of the substrate and one of the film.", "contact_potential_eV": "The film's work function less the substrate's, on the bare faces that join.", "standard_errors": "Rough allowances for tied endings, a field in a slab, charge in r²SCAN's bands or a semimetal's gap on the k-mesh. They aren't statistical, and leave out the method's own error."}, "search": ["the learned potential PET-MAD, with D3's dispersion, relaxed 30 placings of 3 pairs of endings, and has a work of separation of 5.80 J/m² for this one", "Hf₅Ge₃ ends, before relaxing and in one cell of its face, in Hf₂, Hf₂ at 0.6 Å, Ge₂ at 0.9 Å, Ge₂ at 2.5 Å"], "other_endings": ["in the same DFT with Hf₅Ge₃ ending in Hf₂Ge₂, Hf₂ at 1.7 Å, Hf₂ at 2.3 Å, Ge₂ at 2.7 Å, which ranks 0.10 J/m² behind: contact potential +1.66 eV and work of separation 5.72 J/m², with a bare work function of 3.78 eV for Hf₅Ge₃ and Pt–Ge nearest across (its joined cell's furthest atom, of Pt, moved 0.57 Å)", "in the same DFT with Hf₅Ge₃ ending in Ge₂, Hf₂ at 0.4 Å, Hf₂ at 0.9 Å, Hf₂Ge₂ at 2.7 Å, which ranks 0.94 J/m² behind: contact potential +0.98 eV and work of separation 4.78 J/m², with a bare work function of 4.46 eV for Hf₅Ge₃ and Pt–Ge nearest across (its joined cell's furthest atom, of Hf, moved 0.52 Å)", "another pair of endings ties with the first, in this ranking or in the potential's alone, so its values could have come first"], "bonding": "shortest distance across 2.46 Å (Pt–Hf, the film's atom first); contacts within 1.17 times their covalent radii and 0.7 Å of both atoms' shortest: Pt–Hf 41.3 per nm² at 2.46–3.13 Å, Pt–Ge 4.6 per nm² at 2.47 Å", "structure": {"cell_A": [[5.502, 0.0, 0.0], [0.0, 7.929, 0.0], [0.0, 0.0, 38.4]], "symbols": "Hf Hf Ge Ge Hf Hf Hf Hf Ge Ge Ge Ge Hf Hf Hf Hf Hf Hf Ge Ge Hf Hf Hf Hf Ge Ge Ge Ge Hf Hf Hf Hf Pt Pt Pt Pt Pt Pt Pt Pt Pt Pt Pt Pt Pt Pt Pt Pt Pt Pt Pt Pt Pt Pt Pt Pt Pt Pt Pt Pt Pt Pt Pt Pt Pt Pt Pt Pt", "substrate_atoms": 32, "positions_from_the_learned_potential_A": [[4.12, 6.08, 6.93], [1.38, 1.84, 6.94], [4.13, 0.93, 6.84], [1.37, 7.0, 6.84], [4.13, 2.99, 8.54], [1.38, 4.94, 8.54], [5.5, 0.0, 9.15], [2.75, 0.0, 9.15], [1.38, 2.42, 9.55], [4.13, 5.51, 9.54], [4.13, 1.55, 11.06], [1.38, 6.38, 11.06], [5.5, 3.96, 11.45], [2.75, 3.97, 11.45], [1.38, 1.0, 12.01], [4.13, 6.93, 12.01], [4.13, 2.0, 13.74], [1.38, 5.93, 13.74], [4.13, 4.84, 13.74], [1.38, 3.09, 13.74], [4.13, 6.98, 15.4], [1.38, 0.94, 15.4], [5.5, 3.96, 16.02], [2.75, 3.97, 16.02], [1.37, 6.37, 16.44], [4.13, 1.55, 16.44], [4.14, 5.57, 17.73], [1.39, 2.35, 17.73], [0.02, 0.0, 18.4], [2.77, 7.92, 18.4], [1.31, 4.71, 19.06], [4.06, 3.21, 19.05], [1.41, 5.93, 31.56], [2.78, 3.95, 30.38], [4.15, 5.93, 28.88], [2.78, 3.95, 27.49], [1.4, 5.93, 26.12], [2.78, 3.95, 24.63], [1.41, 5.82, 23.26], [2.72, 4.01, 21.37], [1.43, 6.76, 20.43], [1.41, 1.97, 31.56], [2.78, 7.91, 30.38], [4.15, 1.97, 28.88], [2.78, 7.91, 27.49], [1.4, 1.96, 26.12], [2.77, 7.91, 24.82], [1.42, 2.15, 23.14], [2.8, 7.92, 22.27], [1.44, 1.86, 20.13], [4.16, 5.93, 31.56], [0.03, 3.95, 30.38], [1.4, 5.93, 28.88], [0.03, 3.95, 27.49], [4.15, 5.93, 26.12], [0.03, 3.95, 24.63], [4.17, 5.76, 23.14], [5.47, 3.91, 21.37], [4.19, 6.07, 20.13], [4.16, 1.97, 31.56], [0.03, 7.91, 30.38], [1.4, 1.97, 28.88], [0.03, 7.91, 27.49], [4.15, 1.96, 26.12], [0.02, 7.91, 24.82], [4.16, 2.08, 23.27], [0.05, 7.92, 22.26], [4.18, 1.17, 20.44]], "relaxed_positions_A": [[4.12, 6.08, 6.93], [1.38, 1.84, 6.94], [4.13, 0.93, 6.84], [1.37, 7.0, 6.84], [4.13, 2.99, 8.54], [1.38, 4.94, 8.54], [5.5, 0.0, 9.15], [2.75, 0.0, 9.15], [1.38, 2.42, 9.55], [4.13, 5.51, 9.54], [4.13, 1.55, 11.06], [1.38, 6.38, 11.06], [5.5, 3.96, 11.45], [2.75, 3.97, 11.45], [1.38, 1.0, 12.01], [4.13, 6.93, 12.01], [4.13, 2.0, 13.74], [1.38, 5.93, 13.74], [4.13, 4.84, 13.74], [1.38, 3.09, 13.74], [4.12, 6.99, 15.41], [1.37, 0.94, 15.41], [5.49, 3.96, 16.03], [2.74, 3.97, 16.03], [1.37, 6.37, 16.46], [4.12, 1.56, 16.46], [4.12, 5.57, 17.72], [1.37, 2.35, 17.72], [0.02, -0.0, 18.42], [2.77, 7.93, 18.42], [1.31, 4.69, 19.06], [4.06, 3.23, 19.05], [1.44, 5.94, 31.54], [2.81, 3.96, 30.36], [4.18, 5.94, 28.85], [2.8, 3.96, 27.47], [1.43, 5.94, 26.1], [2.8, 3.96, 24.64], [1.43, 5.8, 23.25], [2.72, 4.01, 21.41], [1.45, 6.73, 20.44], [1.44, 1.97, 31.54], [2.81, 7.92, 30.36], [4.18, 1.98, 28.85], [2.8, 7.92, 27.47], [1.43, 1.97, 26.1], [2.8, 7.92, 24.8], [1.44, 2.16, 23.14], [2.82, 7.92, 22.26], [1.46, 1.88, 20.14], [4.19, 5.94, 31.54], [0.06, 3.96, 30.36], [1.43, 5.94, 28.85], [0.05, 3.96, 27.47], [4.18, 5.94, 26.1], [0.05, 3.96, 24.64], [4.19, 5.75, 23.14], [5.47, 3.91, 21.41], [4.21, 6.04, 20.14], [4.19, 1.97, 31.54], [0.06, 7.92, 30.36], [1.43, 1.98, 28.85], [0.05, 7.92, 27.47], [4.18, 1.97, 26.1], [0.05, 7.92, 24.8], [4.18, 2.11, 23.25], [0.07, 7.93, 22.26], [4.2, 1.2, 20.44]], "largest_force_eV_per_A": 0.017}, "run_times": ["structure search with the learned potential PET-MAD and D3 (68 atoms): 145 s on 16 vCPUs (AMD EPYC).", "r²SCAN+rVV10 relaxation of a slab in our DFT code, 7 runs (32 to 68 atoms): 31 to 223 s each on 16 vCPUs (AMD EPYC, Intel Xeon).", "r²SCAN+rVV10 single point of a slab in our DFT code, 7 runs (32 to 68 atoms): 31 to 179 s each on 16 vCPUs (AMD EPYC, Intel Xeon)."]}